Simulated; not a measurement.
{"formula": "Ba", "space_group": "Im-3m", "property": "the elastic constants, and the bulk, shear and Young's moduli", "method": {"name": "small strains, starting from the crystal as relaxed in optB86b-vdW", "program": "VASP 6.6.1", "run_in": "optB86b-vdW", "as_run": ["VASP strained the relaxed crystal, in optB86b-vdW."], "in_general": "The cell is strained slightly along each independent direction, its atoms are relaxed, and the elastic constants are read from the stresses, in the ground state's own method and magnetic order. The moduli are Hill's means for a dense polycrystal at 0 K. They say how a perfect crystal gives at first, and nothing of when it yields or breaks. Our DFT code, VASP or ABINIT gives the forces and stresses, and our own scripts fit the constants to them. Outside our DFT code they also relax the atoms, and they correct VASP's stress for its cutoff."}, "notes": ["VASP strained the relaxed crystal, in optB86b-vdW."], "caution": "Some of these results are doubtful; see the notes after them.", "values": {"bulk_modulus_in_GPa": 10, "shear_modulus_in_GPa": 6, "Young's_modulus_in_GPa": 15}, "structure": {"cell": {"a": 4.893}, "sites": [["Ba", "2a", 0, 0, 0]], "relaxed_in": "optB86b-vdW", "starting_structure": "a measured one from the Crystallography Open Database"}, "notes_on_the_results": {"notes": ["Elastic constants in GPa (atoms relaxed under strains of about 2%): C₁₁ = 12.9, C₁₂ = 7.8, C₄₄ = 11.1.", "A polycrystal, by Hill's mean: bulk modulus 9.5 GPa, shear modulus 6.2 GPa, Young's modulus 15.2 GPa, Poisson's ratio 0.23. The crystal is so anisotropic that the mean is only a rough guide, since Reuss's and Voigt's bounds put the shear modulus between 4.7 and 7.6 GPa."]}, "run_times": {"this_calculation": ["The learned potential PET-OMat, finite-difference Hessian to precondition DFT's relaxation, 2 runs (1 atom): 1 s each on 4 vCPUs (AMD EPYC).", "VASP, optB86b-vdW relaxation in a fixed cell for the elastic constants, 2 runs (1 atom, 19×19×19 k-mesh, 1 step): 68 to 76 s each on 16 vCPUs (AMD EPYC).", "Together these used 39 vCPU-minutes."]}}